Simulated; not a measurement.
{"formula": "Mg2ScMoO6", "space_group": "P1", "property": "lattice thermal conductivity", "of": {"temperature_K": 300}, "method": {"name": "the phonons' Boltzmann equation with three-phonon, four-phonon and isotope scattering but none by spins, and wave-like tunnelling between branches, on forces from r²SCAN+U", "program": "The DFT code, phono3py 4.13 and FourPhonon 1.3, with our own scripts for the force constants", "known_error": "Our test against measurement left out runs that failed such a check."}, "notes": ["The crystal is taken as perfectly ordered, and any mixing of its elements on one kind of site, as in a solid solution, would usually lower the conductivity, and greatly if their masses differ widely.", "The forces are those of the antiferromagnetic state that was calculated, at 0 K. Heat that the spins carry is left out, and so is their scattering of phonons. That scattering would lower the lattice's part, above all where the spins are disordered. In our test at 300 K, MnF₂, MnO and MnTe, and NiO and Fe₂O₃ with a U, came out at 0.7 to 1.4 times their measured conductivities, but Cr₂O₃ at 3.4 times.", "An element's sites are numbered in the order in which the structure lists them.", "Wavevectors q are in the reciprocal axes of the conventional cell.", "The remaining notes are on the crystal's structure and ground state.", "The gap in r²SCAN+U may be too narrow, but a U on Mo or W can also open a gap in a crystal that is really a metal.", "r²SCAN+U can choose the wrong magnetic order, or give one to a crystal that really has none.", "A U can give moments to a compound with one d electron that really has none, as it does the metal SrVO₃, and VO₂, whose ions really pair."], "caution": "Some of these results are doubtful; see the notes after them.", "values": {"conductivity_W_per_m_K": null}, "structure": {"cell": {"a": 5.16, "b": 5.182, "c": 5.53, "alpha": 62.11, "beta": 62.74, "gamma": 60.69}, "sites": [["Mg", "1a", 0, 0, 0], ["Mg", "1a", 0.4944, 0.5126, 0.5021], ["Sc", "1a", 0.7894, 0.7923, 0.6393], ["Mo", "1a", 0.2901, 0.306, 0.1204], ["O", "1a", 0.0919, 0.3983, 0.8323], ["O", "1a", 0.1786, 0.9259, 0.3203], ["O", "1a", 0.3876, 0.6948, 0.8248], ["O", "1a", 0.5521, 0.2087, 0.3146], ["O", "1a", 0.6764, 0.0984, 0.8289], ["O", "1a", 0.9053, 0.584, 0.3127]], "relaxed_in": "r²SCAN+U (U = 2.7 eV on Mo)", "starting_structure": "a calculated one from the Alexandria database"}, "ground_state": {"method": "r²SCAN+U", "program": "dft", "energy_above_hull_meV_per_atom": 50, "magnetic_order": "antiferromagnetic"}, "notes_on_the_results": {"notes": ["The conductivity isn't settled, since the fitted force constants miss the cubic forces by 30.6%, where the limit is 25%. That is a failure of the fit, which in a magnet or a metal can come of the electrons changing their state as the atoms move.", "The solution itself came to 7.02 W/(m K), as a mean over directions. That and the figures below may be far off, and count as no values. The force constants were fitted to the forces in 142 randomly displaced supercells, with Born charges found by perturbation theory with PBEsol+U, on the crystal as relaxed in that, with a U of 4.38 eV on Mo.", "By direction, the solution came to 7.09 W/(m K) along a, 7.02 along b and 6.74 along c, and its principal values are 6.71, 6.84 and 7.52. The lowest lies 14° from c.", "The heat capacity is 2.87 MJ/(m³ K). In displacements as large as classical thermal motion's, the cubic forces are 16% of the harmonic ones. The strongest bonds set that figure, which says little of a loosely held atom. Over all the modes, most of which carry little heat, the phonons' widths are on average 1.9% of their frequencies. Four-phonon collisions make 4% of the scattering of those that carry the heat.", "Half of the heat is carried by phonons below 89 cm⁻¹, and nine tenths below 200, in a spectrum that reaches 809. Half is carried by free paths of over 32 nm, in modes that hold 0.76% of the heat capacity. Half is carried by phonons that are faster than 4.0 km/s, and half by those that live longer than 6.3 ps. These medians follow whichever modes still carry the heat, so more scattering can raise them.", "By frequency, in steps of 50 cm⁻¹ from zero, the shares of the heat are 18, 40, 26, 6, 3, 2 and 2%, with 3% above 350. By branch, counted from the lowest at each wavevector, the first 6 carry 26, 32, 28, 2, 2 and 2%, and the other 24 together 8%.", "These are the 8 modes with the largest shares of the heat on this mesh of 1,089 wavevectors, each with its number of equivalent wavevectors, its frequency, speed and lifetime, and their joint share: branch 3 at q = (0, 0, 1/9), ×2, 61 cm⁻¹, 7.5 km/s, 24 ps, 2.6%; branch 3 at q = (1/11, 0, 0), ×2, 57 cm⁻¹, 7.8 km/s, 21 ps, 2.4%; branch 3 at q = (0, 1/11, 0), ×2, 57 cm⁻¹, 7.9 km/s, 20 ps, 2.3%; branch 3 at q = (1/11, 1/11, 1/9), ×2, 63 cm⁻¹, 7.8 km/s, 17 ps, 2.0%; branch 2 at q = (1/11, 1/11, 0), ×2, 39 cm⁻¹, 4.3 km/s, 47 ps, 1.6%; branch 3 at q = (1/11, 1/11, 0), ×2, 65 cm⁻¹, 8.0 km/s, 14 ps, 1.5%; branch 1 at q = (0, 1/11, 1/9), ×2, 35 cm⁻¹, 4.3 km/s, 44 ps, 1.5%; branch 1 at q = (1/11, 1/11, 0), ×2, 29 cm⁻¹, 4.4 km/s, 42 ps, 1.4%. The modes nearest Γ also stand for the longer waves that the mesh misses, so their shares, and those of the lowest frequencies, depend on the mesh.", "It would be 4% higher without four-phonon scattering, 1% higher with one isotope of each element, and the same by relaxation times, which treat every collision as resisting the flow. Tunnelling between modes gives 6% of it, or 0.43 W/(m K), which is left out of the shares of the heat above. Our own correction for the longest sound waves, which phono3py's mesh samples poorly, gives 13% of the conductivity. In grains of 100 nm, whose walls scatter every phonon, it is 4.92 W/(m K), or 70% as much. That includes 0.43 W/(m K) of tunnelling, which was calculated again with the walls' scattering added to the modes' widths. Of the heat in those grains, tunnelling aside, half is carried below 106 cm⁻¹ and nine tenths below 264, and the lowest three branches carry 81%. With tunnelling, the conductivity within such a grain is 5.00 W/(m K) along a, 4.97 along b and 4.71 along c. Tunnelling isn't calculated again for the mean values without four-phonon scattering and with one isotope of each element, but is held at 0.43 W/(m K).", "By the fitted force constants, the lowest optical mode at Γ is 213 cm⁻¹, with 40% of its kinetic energy on Mg (33% on Mg1), 23% on O (11% on O4), 18% on Mo and 18% on Sc; and the lowest mode of the waves that double the cell, at q = (1/2, 1/2, 0), is 121 cm⁻¹, with 51% of its kinetic energy on Mo, 28% on O and 17% on Mg (10% on Mg1). A mode can be low because its atoms are heavy, so these shares needn't show which atom is held most loosely.", "A separate calculation of its harmonic spectrum, by frozen waves, found no imaginary mode at its own wavevectors."]}, "run_times": {"this_property": ["Drawing of randomly displaced supercells: 5 s on 4 vCPUs (AMD EPYC).", "r²SCAN+U single point, 146 runs (spin-polarised): from 33 s (60 atoms, 12 k-points) to 5.8 min (100 atoms, 8 k-points) on 16 vCPUs (AMD EPYC), summing to 3.1 h.", "PBEsol+U single point, 4 runs (20 atoms, spin-polarised): from 13 s (24 k-points, light settings) to 33 s (48 k-points) on 4 vCPUs (AMD EPYC), summing to 81 s.", "PBEsol+U single point (20 atoms, 192 k-points, spin-polarised): 38 s on 16 vCPUs (AMD EPYC).", "PBEsol+U search for the lowest filling of the orbitals, 2 runs (20 atoms, 12 k-points, spin-polarised, light settings): 13 to 49 s each on 4 vCPUs (AMD EPYC).", "PBEsol+U relaxation (20 atoms, 48 k-points, spin-polarised, 8 steps): 21 s on 16 vCPUs (AMD EPYC).", "PBEsol+U single point with band energies, 2 runs (20 atoms, 192 k-points, spin-polarised): 39 s (bands at 14 k-points) and 58 s (bands at 134 k-points) on 16 vCPUs (AMD EPYC).", "PBEsol+U DFPT permittivity and Born charges with their ground state (20 atoms, 72 k-points, further k-points of its own for the field's response, spin-polarised): 1.9 min on 16 vCPUs (AMD EPYC).", "phono3py and FourPhonon, phonon Boltzmann transport with three-phonon scattering and randomly sampled four-phonon processes, after a fit of force constants to given forces (10 atoms, 1,089 three-phonon q-points): 19 min on 16 vCPUs (AMD EPYC).", "Together these used 56 vCPU-hours."]}}